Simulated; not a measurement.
{"material": "amorphous SiO₂/largely crystalline HfO₂ with an oxide layer of 50% B and 50% Ce", "family": "dipole layers between amorphous silica and largely crystalline hafnia", "design": {"dopant": "B", "codopant": "Ce", "share": 50}, "added_cations_1e14_per_cm2": {"B": 3.63, "Ce": 3.63}, "method": "Learned potentials made this structure. NEP89 quenched the two films, and PET-MAD relaxed them, and then, with every mass set to 25 u, melted the middle of the stack at 5000 K, held it at 3200 K for 4.5 ps, cooled it to 1400 K in 9 ps and then to 100 K, and relaxed it. r²SCAN at 500 eV (PAW, Γ point, dipole correction) then relaxed it for up to 12 steps, towards 0.12 eV/Å. Atoms tagged 0 stayed where the potentials put them, and those tagged 2 moved as one body. The undoped stacks' and crystalline oxides' values were calculated beforehand in the DFT code, with the same PAW files. A threshold shift is the vacuum step of a blank, which is the same stack with a layer of HfO₂, less this stack's.", "check_against_measurements": "This method missed its check: for six elements, differences between mean shifts were 0.32 V off, where 0.25 was allowed and predicting no change gives 0.44. That supports a large change's direction, and not its size. The other quantities are unchecked. No measured shift was compared for B. No measured shift was compared for Ce.", "limits": "There is no silicon channel, gate metal or fixed charge, and the layer was put at the interface by hand. The potentials have no explicit long-range electrostatics. PET-MAD's energies favour large dipoles more than r²SCAN's do, so it probably exaggerates differences between layers. The slab's free faces can set its gap. The melt's height is fixed by an assumed volume for each oxide, which the added thickness mostly repeats.", "note": "This is one small glass. Its step scatters from glass to glass by 0.6 to 1.2 V, depending on the layer, so only the mean of many is a prediction. A state's shares are as the DFT code divides it among the atoms, and another division would give other shares.", "zero_of_the_shifts": "The blank only adds HfO₂ to HfO₂, which should shift nothing, yet its vacuum step lies 0.26 ± 0.05 V from that of the stack with no layer, for an unknown cause. So the zero of these shifts is unsure by about that much, and those from the blank were mostly more negative than the measured ones.", "threshold_shift_of_all_cells_V": {"mean": -0.518, "standard_error": 0.064, "cells": 124, "mean_from_the_stack_with_no_layer": -0.257}, "r2SCAN": {"vacuum_step_hafnia_less_silica_eV": 0.405, "slab_gap_eV": 1.01, "highest_filled_state_shares": {"O": 0.95, "Si": 0.0, "Hf": 0.05, "B": 0.0, "Ce": 0.0}, "lowest_empty_state_shares": {"O": 0.04, "Si": 0.0, "Hf": 0.0, "B": 0.0, "Ce": 0.96}, "threshold_shift_V": -2.045, "largest_force_left_eV_per_angstrom": 0.195, "dopants": {"B": {"effective_coordination_number": 2.98, "oxygen_bond_angstrom": 1.373, "share_of_its_oxygens_on_Si": 0.42, "share_of_its_oxygens_on_Hf": 0.42}, "Ce": {"effective_coordination_number": 4.28, "oxygen_bond_angstrom": 2.188, "share_of_its_oxygens_on_Si": 0.63, "share_of_its_oxygens_on_Hf": 0.32}}, "Si_O_Si_bridges": 38, "oxygens_on_one_Si": 19, "O_O_bonds": 0}, "HSE06_on_that_structure": {"vacuum_step_hafnia_less_silica_eV": 0.387, "slab_gap_eV": 2.446}, "structure_from_the_learned_potentials": {"cell_angstrom": [10.5, 10.5, 29.0], "elements": "O O Si O Si O Si O O O O Si O Si O O Si O O O O O O Si O O O O Si O O O Si Si Si O O Si O O Si O Si O O Si Si O O Si O Si Si O Si Si O O O O O O O O O O O Si O O Si Si O O Hf Hf O O O Hf Hf O O O O Hf Hf O Hf O Hf Hf O O O O O O O Hf Hf O O O O O O O O O Hf Hf O O O Hf Hf O O Hf O Hf O O O O Hf O Hf Hf O Hf Hf O O O O O Hf O Hf O O O O O O B B O O O B Ce Ce B O O O Ce O O O O O Ce", "tags": "0000110011101101010100000011000010000101101100111010111101000110010010101112212211121221222121112122111121111221121212222122211122211222121212211111111111111111111111", "positions_angstrom": [[2.664, 7.051, 7.43], [5.564, 3.476, 7.901], [6.219, 0.589, 6.931], [2.446, 10.055, 8.841], [4.169, 7.618, 11.314], [6.451, 0.076, 10.4], [6.163, 3.412, 6.401], [1.375, 8.033, 5.397], [3.502, 9.929, 16.013], [9.432, 9.155, 11.457], [1.321, 8.806, 14.683], [8.824, 4.387, 7.219], [5.297, 6.731, 12.038], [5.725, 10.22, 11.836], [7.292, 1.156, 8.043], [0.008, 7.107, 12.409], [5.41, 6.345, 5.907], [3.907, 7.185, 9.749], [6.736, 7.254, 5.598], [0.73, 0.608, 11.267], [0.376, 8.959, 7.648], [8.032, 5.595, 7.899], [9.531, 3.603, 8.459], [0.558, 3.048, 8.481], [3.46, 4.846, 8.48], [6.916, 9.828, 6.197], [5.179, 1.036, 12.54], [7.004, 2.663, 10.22], [0.179, 8.973, 6.05], [4.008, 6.889, 5.213], [3.392, 2.081, 8.501], [5.607, 4.732, 5.583], [1.309, 2.205, 11.448], [7.649, 8.38, 6.389], [3.836, 6.4, 8.357], [9.908, 4.815, 6.078], [5.872, 1.86, 5.934], [2.085, 10.115, 15.331], [5.21, 6.528, 7.506], [1.219, 8.145, 10.173], [2.733, 4.382, 16.376], [7.77, 8.082, 7.999], [6.644, 6.094, 11.465], [9.205, 7.019, 9.934], [9.162, 8.438, 5.751], [3.307, 0.58, 7.879], [7.941, 6.801, 8.952], [6.576, 4.485, 11.603], [2.832, 2.286, 11.889], [0.934, 4.253, 5.973], [2.878, 7.383, 12.229], [4.21, 3.451, 8.765], [7.375, 1.194, 9.688], [6.758, 9.414, 12.788], [1.392, 8.886, 8.856], [9.597, 0.29, 11.506], [0.987, 2.714, 5.351], [4.8, 3.578, 10.285], [1.383, 4.032, 7.502], [1.86, 5.415, 5.339], [4.829, 0.07, 7.627], [1.068, 2.942, 9.996], [8.894, 0.924, 10.192], [2.594, 0.757, 6.424], [7.766, 3.491, 6.419], [3.56, 5.513, 15.523], [0.278, 0.039, 5.544], [2.464, 6.873, 5.81], [9.302, 0.8, 12.99], [0.528, 1.597, 7.733], [9.239, 7.497, 11.513], [1.073, 1.298, 6.203], [1.63, 4.947, 19.516], [8.012, 8.229, 17.625], [8.202, 4.957, 19.68], [2.388, 8.703, 23.366], [0.917, 8.706, 21.973], [0.959, 0.193, 16.382], [8.888, 8.714, 21.765], [2.39, 1.701, 23.366], [8.854, 8.632, 19.583], [1.258, 4.764, 16.98], [7.638, 6.955, 19.795], [1.242, 10.455, 23.787], [9.907, 1.776, 18.16], [2.389, 5.199, 23.364], [10.306, 3.453, 22.25], [7.158, 1.079, 17.168], [7.642, 5.205, 23.35], [3.687, 6.952, 23.736], [5.052, 6.954, 22.26], [3.79, 1.619, 19.569], [3.686, 10.452, 23.741], [0.014, 8.868, 18.235], [5.499, 6.63, 16.378], [5.209, 8.907, 18.067], [8.889, 1.704, 21.768], [7.376, 3.041, 19.264], [0.92, 5.202, 21.967], [5.05, 10.454, 22.263], [3.583, 5.232, 19.543], [2.427, 3.089, 15.422], [4.82, 10.484, 20.23], [4.888, 6.876, 19.973], [3.634, 8.708, 21.78], [4.885, 1.699, 17.935], [0.428, 2.868, 12.657], [4.526, 3.476, 20.144], [1.901, 2.123, 18.901], [6.164, 8.705, 21.967], [5.053, 3.453, 22.26], [0.48, 3.568, 18.536], [9.827, 3.412, 20.205], [6.166, 1.702, 21.974], [10.285, 7.111, 20.113], [10.307, 6.954, 22.249], [3.88, 8.726, 19.562], [8.939, 6.957, 23.718], [6.496, 10.452, 23.785], [7.641, 8.705, 23.352], [8.892, 5.206, 21.765], [6.373, 7.171, 18.079], [1.242, 3.454, 23.787], [8.937, 10.456, 23.728], [3.638, 1.7, 21.78], [2.624, 10.211, 19.072], [0.841, 0.275, 18.455], [2.63, 7.221, 18.79], [7.644, 1.703, 23.356], [10.304, 10.456, 22.253], [3.686, 3.449, 23.736], [5.363, 0.002, 16.574], [8.558, 1.49, 19.7], [6.166, 5.205, 21.966], [6.497, 3.457, 23.781], [1.244, 6.951, 23.781], [6.623, 5.11, 18.283], [8.937, 3.455, 23.721], [0.717, 6.658, 18.358], [3.638, 5.2, 21.78], [6.298, 3.214, 17.337], [0.92, 1.705, 21.971], [6.498, 6.956, 23.78], [10.209, 0.03, 20.15], [9.007, 0.801, 15.646], [3.681, 4.298, 17.752], [8.07, 2.959, 16.212], [6.11, 3.555, 10.699], [4.922, 5.51, 15.885], [9.616, 5.17, 18.349], [8.352, 8.591, 14.312], [5.084, 1.607, 15.312], [7.154, 9.219, 14.105], [3.917, 2.228, 13.82], [9.596, 8.71, 16.02], [8.119, 1.596, 16.325], [5.58, 4.308, 15.805], [6.666, 6.496, 9.884], [6.394, 9.596, 15.172], [10.476, 1.946, 14.49], [4.51, 9.203, 11.376], [2.035, 0.665, 14.063], [0.011, 7.027, 16.482], [7.69, 10.258, 19.659], [7.927, 6.784, 12.153], [1.352, 8.707, 12.488]]}, "structure_after_r2SCAN": {"cell_angstrom": [10.5, 10.5, 29.0], "elements": "O O Si O Si O Si O O O O Si O Si O O Si O O O O O O Si O O O O Si O O O Si Si Si O O Si O O Si O Si O O Si Si O O Si O Si Si O Si Si O O O O O O O O O O O Si O O Si Si O O Hf Hf O O O Hf Hf O O O O Hf Hf O Hf O Hf Hf O O O O O O O Hf Hf O O O O O O O O O Hf Hf O O O Hf Hf O O Hf O Hf O O O O Hf O Hf Hf O Hf Hf O O O O O Hf O Hf O O O O O O B B O O O B Ce Ce B O O O Ce O O O O O Ce", "tags": "0000110011101101010100000011000010000101101100111010111101000110010010101112212211121221222121112122111121111221121212222122211122211222121212211111111111111111111111", "positions_angstrom": [[2.664, 7.051, 7.43], [5.564, 3.476, 7.901], [6.219, 0.589, 6.931], [2.446, 10.055, 8.841], [4.066, 7.577, 11.322], [6.161, 0.061, 10.255], [6.163, 3.412, 6.401], [1.375, 8.033, 5.397], [2.996, 9.84, 15.887], [9.416, 9.001, 11.524], [0.95, 8.439, 14.71], [8.824, 4.387, 7.219], [5.278, 6.772, 12.009], [5.476, 10.229, 11.714], [7.292, 1.156, 8.043], [-0.029, 6.92, 12.389], [5.41, 6.345, 5.907], [3.89, 7.171, 9.746], [6.736, 7.254, 5.598], [0.57, 0.539, 11.16], [0.376, 8.959, 7.648], [8.032, 5.595, 7.899], [9.531, 3.603, 8.459], [0.558, 3.048, 8.481], [3.46, 4.846, 8.48], [6.916, 9.828, 6.197], [5.051, 1.071, 12.441], [6.977, 2.583, 10.282], [0.179, 8.973, 6.05], [4.008, 6.889, 5.213], [3.392, 2.081, 8.501], [5.607, 4.732, 5.583], [1.132, 2.12, 11.436], [7.649, 8.38, 6.389], [3.836, 6.4, 8.357], [9.908, 4.815, 6.078], [5.872, 1.86, 5.934], [1.554, 9.873, 15.255], [5.21, 6.528, 7.506], [1.182, 8.153, 10.183], [1.926, 3.82, 16.069], [7.77, 8.082, 7.999], [6.59, 6.058, 11.441], [9.194, 6.955, 9.907], [9.162, 8.438, 5.751], [3.307, 0.58, 7.879], [7.915, 6.79, 8.944], [6.514, 4.452, 11.602], [2.647, 2.147, 11.902], [0.934, 4.253, 5.973], [2.802, 7.216, 12.223], [4.21, 3.451, 8.765], [7.247, 1.114, 9.68], [6.522, 9.385, 12.606], [1.346, 8.937, 8.895], [9.486, 0.138, 11.461], [0.987, 2.714, 5.351], [4.772, 3.522, 10.29], [1.383, 4.032, 7.502], [1.86, 5.415, 5.339], [4.829, 0.07, 7.627], [1.021, 2.913, 9.997], [8.714, 0.652, 10.149], [2.594, 0.757, 6.424], [7.766, 3.491, 6.419], [2.551, 5.092, 15.232], [0.278, 0.039, 5.544], [2.464, 6.873, 5.81], [9.076, 0.674, 12.894], [0.528, 1.597, 7.733], [9.227, 7.353, 11.497], [1.073, 1.298, 6.203], [0.749, 4.624, 19.074], [7.273, 7.876, 17.2], [7.333, 4.616, 19.335], [1.4, 8.309, 23.07], [-0.07, 8.312, 21.676], [0.354, -0.073, 16.221], [7.901, 8.32, 21.469], [1.402, 1.307, 23.069], [7.909, 8.294, 19.275], [0.318, 3.701, 16.366], [6.689, 6.616, 19.372], [0.255, 10.06, 23.49], [9.078, 1.394, 17.898], [1.402, 4.805, 23.067], [9.318, 3.058, 21.954], [6.681, 0.733, 17.055], [6.655, 4.811, 23.054], [2.7, 6.558, 23.439], [4.064, 6.56, 21.964], [2.939, 1.228, 19.297], [2.698, 10.058, 23.445], [-0.802, 8.507, 17.993], [4.542, 6.3, 15.924], [4.484, 8.486, 17.808], [7.901, 1.31, 21.472], [6.459, 2.735, 18.96], [-0.067, 4.808, 21.671], [4.062, 10.059, 21.966], [2.718, 4.86, 19.281], [2.046, 2.474, 15.15], [3.953, 10.093, 19.941], [3.952, 6.456, 19.752], [2.647, 8.313, 21.484], [4.198, 1.306, 17.766], [0.198, 2.754, 12.602], [3.611, 3.105, 19.852], [1.038, 1.762, 18.701], [5.177, 8.31, 21.67], [4.066, 3.058, 21.963], [-0.424, 3.18, 18.242], [8.879, 3.044, 19.888], [5.179, 1.308, 21.677], [9.273, 6.73, 19.858], [9.32, 6.56, 21.952], [3.09, 8.33, 19.288], [7.952, 6.563, 23.422], [5.509, 10.057, 23.488], [6.654, 8.311, 23.055], [7.905, 4.811, 21.469], [5.633, 6.809, 17.546], [0.254, 3.06, 23.49], [7.95, 10.062, 23.432], [2.651, 1.306, 21.483], [1.804, 9.819, 18.79], [0.015, -0.062, 18.293], [1.773, 6.899, 18.549], [6.656, 1.308, 23.06], [9.316, 10.062, 21.957], [2.699, 3.055, 23.439], [4.884, -0.324, 16.492], [7.602, 1.123, 19.342], [5.179, 4.811, 21.669], [5.51, 3.063, 23.485], [0.257, 6.557, 23.485], [5.79, 4.775, 17.83], [7.949, 3.061, 23.425], [-0.137, 6.377, 18.23], [2.651, 4.805, 21.483], [5.459, 2.869, 16.987], [-0.067, 1.31, 21.674], [5.511, 6.561, 23.483], [9.241, -0.357, 19.854], [8.447, 0.759, 15.394], [2.815, 3.906, 17.451], [7.279, 2.749, 16.07], [6.076, 3.493, 10.72], [3.942, 5.182, 15.486], [8.795, 4.818, 18.025], [7.756, 8.324, 14.237], [4.86, 1.424, 15.344], [6.629, 9.035, 13.942], [3.803, 2.236, 13.767], [9.133, 8.301, 15.768], [7.53, 1.407, 16.16], [4.638, 3.983, 15.331], [6.634, 6.462, 9.86], [5.721, 9.322, 14.904], [10.144, 1.784, 14.434], [4.229, 9.2, 11.377], [1.477, 0.227, 13.854], [-0.541, 6.56, 16.273], [6.733, 9.874, 19.363], [7.906, 6.67, 12.12], [1.284, 8.574, 12.542]]}, "run_times": ["melt and quench of 2 cells with the learned potential PET-MAD, 64 runs (166 atoms): 3,548 to 6,232 s each on 4 vCPUs (AMD EPYC, Intel Xeon).", "r²SCAN relaxation, 127 runs (166 atoms): 503 to 9,206 s each on 16 vCPUs (AMD EPYC, Intel Xeon).", "HSE06 single point, 4 runs (166 atoms): 653 to 1,732 s each on 16 vCPUs (AMD EPYC, Intel Xeon)."]}